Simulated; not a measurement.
{"material": "amorphous Nb₂O₅ on GaAs", "family": "amorphous insulators on silicon, germanium and other cubic channels", "design": {"channel": "GaAs", "host": "Nb", "guest": null, "share": 0.3, "nitrogen": 0}, "what": "one periodic stack of amorphous Nb₂O₅ and GaAs(001), with two interfaces", "formula": "Ga48Nb36As40O102", "method": "A stack is periodic, with two abrupt interfaces on GaAs(001), and has no native oxide, interlayer, hydrogen or fixed charge. Both of the channel's faces end in Ga. The insulator has just enough extra anions to take the electrons of the faces' cut bonds. The insulator was melted and quenched between the faces by the learned potential PET-MAD, with every mass set to 25 u, under restraints that keep the channel whole, its back bonds free of anions, the anions apart and the film unpolarised. Then r²SCAN relaxed it for up to about eight steps at one k-point, with the channel's inner planes held, and lined up the two sides by the potentials at their atoms. The insulator's edges are medians over 6 cells of the glass alone, which PET-MAD quenched and r²SCAN relaxed. They are from PBE0 with 1/ε∞ of exact exchange, in one snapshot of PET-MAD's zero-point and 300 K vibrations. The channel's edges are HSE06's at r²SCAN's lattice, with the valence edge raised as spin–orbit coupling raises r²SCAN's. The code is our DFT code, but for the channel's lattice and spin–orbit shift and the glass's ε∞, which are VASP's.", "check_against_measurements": {"summary": "This method failed its check, against internal photoemission from one group on 12 channels and photoemission from seven groups on silicon. Between channels, a change in the insulator's conduction edge over the channel's valence edge was 0.68 eV off (root mean square), where 0.5 was allowed and predicting no change gives 0.70. A change of insulator was 0.69 eV off for electrons, against 0.64, and 0.87 for holes, against 0.92. Without silica, both were about twice as far off as predicting no change. Against internal photoemission, the conduction edges of insulators other than silica lay 0.5 eV too low on silicon, on average, and 0.5 eV too high on germanium. Barriers for holes were 0.7 eV too high on average, and Al₂O₃'s and HfO₂'s on silicon 0.9 to 2.3 eV too high. Nine of the alloy channels weren't compared, SiGe among them. The channel's gap, which the barrier for electrons subtracts, is unchecked, as are the density, the permittivity and the bonds.", "properties": {}}, "caveats": ["The potential feels no long-range field, and it sets where the ions near the interface end up, and so the interface's dipole. Melting eight pairs again in r²SCAN moved their mean barriers by up to 0.7 eV, and the standard errors leave that out.", "A stack has a gap if r²SCAN gives it over 0.3 eV at its one k-point. The others are averaged in, and the mean is unsound if they are the majority.", "By our own rule, a cell is partly crystallised if its cations' strongest Bragg peak is over half a perfect crystal's. Glassy ones have 0.15 to 0.4 of it, and some lie between.", "The hybrid's gaps of these glasses can miss those of real films by about 2 eV either way. Silica's is 9.9 eV against a measured 8.9 (Afanas'ev and Stesmans, 2000)."], "this_stack": {"electron_barrier_ev": 0.652, "hole_barrier_ev": 3.385, "r2scan_gap_at_one_k_point_ev": 1.123}, "mean_of_all_stacks": {"electron_barrier_ev": 0.616, "hole_barrier_ev": 3.42, "percent_with_a_gap": 90.0}, "partly_crystallised": false, "strongest_bragg_peak_of_the_cations": 0.216, "mean_atom_of_the_channel_faces": {"bonds_to_insulator_anions": 2.062, "bonds_to_insulator_cations": 0.0, "bonds_along_the_face": 0.0, "share_with_under_four_bonds": 0.0}, "largest_force_left_ev_angstrom": 0.38, "quench_ps": 14.4, "structure_from_learned_potential": {"lattice_angstrom": [[11.336, 0.0, 0.0], [0.0, 11.336, 0.0], [0.0, 0.0, 39.186]], "sites_fractional": [["Ga", 0.9729, 0.9933, 0.3635], ["Ga", 0.2806, 0.2729, 0.3588], ["Ga", 0.0323, 0.5241, 0.3587], ["Ga", 0.2053, 0.7452, 0.3636], ["Ga", 0.5094, 0.0043, 0.3635], ["Ga", 0.714, 0.2255, 0.3589], ["Ga", 0.4836, 0.4731, 0.3612], ["Ga", 0.7843, 0.7773, 0.3648], ["As", 0.1354, 0.3791, 0.3238], ["As", 0.373, 0.1157, 0.3255], ["As", 0.1122, 0.8829, 0.3248], ["As", 0.3696, 0.6301, 0.3309], ["As", 0.6228, 0.3761, 0.3234], ["As", 0.867, 0.1267, 0.3256], ["As", 0.63, 0.8728, 0.3286], ["As", 0.8766, 0.6273, 0.3268], ["Ga", 0.0007, 0.2521, 0.2901], ["Ga", 0.2457, 0.9969, 0.2892], ["Ga", 0.9973, 0.7505, 0.2892], ["Ga", 0.2562, 0.5075, 0.2893], ["Ga", 0.4967, 0.2458, 0.289], ["Ga", 0.7474, 0.9982, 0.2895], ["Ga", 0.4995, 0.7479, 0.2921], ["Ga", 0.7533, 0.5033, 0.2896], ["As", 0.125, 0.125, 0.2531], ["As", 0.375, 0.375, 0.2531], ["As", 0.125, 0.625, 0.2531], ["As", 0.375, 0.875, 0.2531], ["As", 0.625, 0.125, 0.2531], ["As", 0.875, 0.375, 0.2531], ["As", 0.625, 0.625, 0.2531], ["As", 0.875, 0.875, 0.2531], ["Ga", 0.0, 0.0, 0.217], ["Ga", 0.25, 0.25, 0.217], ["Ga", 0.0, 0.5, 0.217], ["Ga", 0.25, 0.75, 0.217], ["Ga", 0.5, 0.0, 0.217], ["Ga", 0.75, 0.25, 0.217], ["Ga", 0.5, 0.5, 0.217], ["Ga", 0.75, 0.75, 0.217], ["As", 0.125, 0.375, 0.1808], ["As", 0.375, 0.125, 0.1808], ["As", 0.125, 0.875, 0.1808], ["As", 0.375, 0.625, 0.1808], ["As", 0.625, 0.375, 0.1808], ["As", 0.875, 0.125, 0.1808], ["As", 0.625, 0.875, 0.1808], ["As", 0.875, 0.625, 0.1808], ["Ga", 0.0, 0.25, 0.1446], ["Ga", 0.25, 0.0, 0.1446], ["Ga", 0.0, 0.75, 0.1446], ["Ga", 0.25, 0.5, 0.1446], ["Ga", 0.5, 0.25, 0.1446], ["Ga", 0.75, 0.0, 0.1446], ["Ga", 0.5, 0.75, 0.1446], ["Ga", 0.75, 0.5, 0.1446], ["As", 0.125, 0.125, 0.1085], ["As", 0.375, 0.375, 0.1085], ["As", 0.125, 0.625, 0.1085], ["As", 0.375, 0.875, 0.1085], ["As", 0.625, 0.125, 0.1085], ["As", 0.875, 0.375, 0.1085], ["As", 0.625, 0.625, 0.1085], ["As", 0.875, 0.875, 0.1085], ["Ga", 0.0009, 0.9986, 0.0728], ["Ga", 0.2555, 0.2441, 0.073], ["Ga", 0.9994, 0.5, 0.0724], ["Ga", 0.2496, 0.7521, 0.0726], ["Ga", 0.4999, 0.0016, 0.0704], ["Ga", 0.7486, 0.2513, 0.0719], ["Ga", 0.5055, 0.4971, 0.0722], ["Ga", 0.7487, 0.7501, 0.0717], ["As", 0.1293, 0.371, 0.0401], ["As", 0.3698, 0.1227, 0.0321], ["As", 0.126, 0.8758, 0.0363], ["As", 0.3809, 0.6286, 0.039], ["As", 0.6252, 0.3723, 0.0325], ["As", 0.8759, 0.126, 0.0385], ["As", 0.6292, 0.88, 0.0347], ["As", 0.8733, 0.6214, 0.0353], ["Ga", 0.0298, 0.2241, 0.0064], ["Ga", 0.2239, 0.0096, 0.9955], ["Ga", 0.9752, 0.7744, 0.0035], ["Ga", 0.2518, 0.5016, 0.0073], ["Ga", 0.4646, 0.2804, 0.9985], ["Ga", 0.7642, 0.0022, 0.9994], ["Ga", 0.5198, 0.7319, 0.003], ["Ga", 0.7393, 0.512, 0.997], ["O", 0.1153, 0.1166, 0.9806], ["Nb", 0.5169, 0.0229, 0.4891], ["O", 0.3268, 0.8066, 0.4581], ["Nb", 0.459, 0.2259, 0.5557], ["O", 0.7581, 0.2799, 0.4023], ["Nb", 0.2072, 0.7414, 0.8579], ["O", 0.301, 0.2156, 0.5653], ["Nb", 0.6927, 0.5677, 0.7963], ["O", 0.3235, 0.9817, 0.8939], ["O", 0.5256, 0.9767, 0.9298], ["O", 0.7989, 0.065, 0.8513], ["Nb", 0.7808, 0.2281, 0.8595], ["O", 0.3523, 0.5535, 0.4752], ["O", 0.5775, 0.1262, 0.4541], ["Nb", 0.4305, 0.7108, 0.4849], ["O", 0.2419, 0.6385, 0.7326], ["Nb", 0.47, 0.2979, 0.637], ["O", 0.7665, 0.5048, 0.9501], ["O", 0.0032, 0.7452, 0.9574], ["Nb", 0.6418, 0.6038, 0.7103], ["O", 0.3555, 0.3987, 0.9831], ["O", 0.1864, 0.2669, 0.3967], ["O", 0.4612, 0.3454, 0.4499], ["O", 0.9544, 0.438, 0.3929], ["Nb", 0.3127, 0.9392, 0.4289], ["O", 0.5229, 0.0888, 0.5353], ["O", 0.5693, 0.735, 0.8975], ["Nb", 0.8713, 0.3633, 0.425], ["Nb", 0.1086, 0.5171, 0.6299], ["O", 0.906, 0.2872, 0.8289], ["O", 0.5223, 0.5141, 0.9288], ["O", 0.5058, 0.2267, 0.6805], ["Nb", 0.4366, 0.5615, 0.6116], ["O", 0.6322, 0.4431, 0.7116], ["O", 0.5382, 0.213, 0.5996], ["O", 0.3656, 0.1317, 0.4175], ["O", 0.148, 0.1726, 0.9097], ["O", 0.1992, 0.5238, 0.6689], ["O", 0.9205, 0.2773, 0.8984], ["O", 0.3413, 0.3665, 0.8904], ["Nb", 0.8442, 0.4832, 0.9039], ["O", 0.1505, 0.3694, 0.8362], ["Nb", 0.9949, 0.1883, 0.9307], ["O", 0.021, 0.6579, 0.6252], ["O", 0.621, 0.6805, 0.8253], ["O", 0.8897, 0.9071, 0.9858], ["O", 0.6306, 0.6272, 0.9861], ["O", 0.5344, 0.4499, 0.6385], ["Nb", 0.492, 0.22, 0.4196], ["Nb", 0.2512, 0.3845, 0.5748], ["O", 0.7503, 0.7895, 0.9444], ["O", 0.0991, 0.3886, 0.598], ["O", 0.5873, 0.1442, 0.3804], ["O", 0.4172, 0.3357, 0.3799], ["Nb", 0.4328, 0.0466, 0.8538], ["O", 0.4367, 0.5602, 0.8559], ["O", 0.0258, 0.0862, 0.8555], ["O", 0.4912, 0.6596, 0.7115], ["Nb", 0.3354, 0.5806, 0.6956], ["O", 0.4151, 0.294, 0.757], ["O", 0.9748, 0.2661, 0.4494], ["O", 0.7371, 0.6458, 0.6722], ["O", 0.7715, 0.6236, 0.8963], ["O", 0.507, 0.9044, 0.8533], ["O", 0.0008, 0.5004, 0.9301], ["O", 0.2572, 0.5441, 0.5996], ["Nb", 0.5233, 0.3116, 0.7226], ["O", 0.3465, 0.7633, 0.831], ["O", 0.4533, 0.9327, 0.4028], ["O", 0.387, 0.6429, 0.6521], ["O", 0.6696, 0.0945, 0.9718], ["Nb", 0.9394, 0.8921, 0.9334], ["O", 0.7828, 0.4822, 0.4477], ["O", 0.6622, 0.2553, 0.8286], ["O", 0.8839, 0.8567, 0.8893], ["Nb", 0.1808, 0.5989, 0.7783], ["O", 0.055, 0.493, 0.7827], ["O", 0.5659, 0.5175, 0.4004], ["O", 0.5447, 0.8652, 0.4858], ["O", 0.9726, 0.6881, 0.6987], ["O", 0.2418, 0.4198, 0.5302], ["Nb", 0.5268, 0.2631, 0.7973], ["O", 0.4155, 0.3355, 0.8248], ["Nb", 0.1691, 0.0474, 0.8772], ["Nb", 0.4003, 0.8668, 0.9287], ["Nb", 0.6645, 0.5893, 0.4304], ["Nb", 0.1096, 0.1792, 0.4283], ["O", 0.7422, 0.3908, 0.8794], ["Nb", 0.1114, 0.6112, 0.9394], ["Nb", 0.3042, 0.4404, 0.8469], ["O", 0.1132, 0.8856, 0.8566], ["O", 0.2979, 0.5178, 0.7978], ["O", 0.3155, 0.3115, 0.6322], ["O", 0.4245, 0.4072, 0.5798], ["O", 0.0817, 0.9479, 0.921], ["O", 0.5268, 0.6579, 0.5911], ["O", 0.4562, 0.3173, 0.5163], ["O", 0.2074, 0.5739, 0.8593], ["O", 0.7287, 0.7064, 0.4051], ["O", 0.1472, 0.6031, 0.9876], ["Nb", 0.5877, 0.1339, 0.9314], ["O", 0.4974, 0.1452, 0.8851], ["O", 0.3446, 0.7583, 0.8938], ["Nb", 0.3932, 0.4289, 0.9325], ["O", 0.2225, 0.308, 0.4652], ["O", 0.6266, 0.2419, 0.7523], ["O", 0.7099, 0.181, 0.9051], ["O", 0.4905, 0.2623, 0.9504], ["O", 0.7112, 0.643, 0.7517], ["O", 0.4865, 0.1101, 0.8092], ["Nb", 0.6591, 0.6687, 0.9345], ["Nb", 0.488, 0.716, 0.8551], ["O", 0.1238, 0.6252, 0.3814], ["O", 0.3963, 0.4379, 0.7041], ["O", 0.5939, 0.4461, 0.7893], ["O", 0.9663, 0.4773, 0.6585], ["O", 0.5826, 0.6406, 0.4678], ["O", 0.226, 0.8601, 0.3971], ["O", 0.2993, 0.9178, 0.9626], ["O", 0.4006, 0.717, 0.5274], ["O", 0.2701, 0.097, 0.8424], ["O", 0.9044, 0.8745, 0.8108], ["O", 0.2695, 0.5387, 0.9342], ["O", 0.1244, 0.714, 0.9027], ["O", 0.9691, 0.2894, 0.967], ["O", 0.8794, 0.8857, 0.3827], ["Nb", 0.9074, 0.6304, 0.6634], ["O", 0.891, 0.0591, 0.9361], ["Nb", 0.9935, 0.4241, 0.826], ["O", 0.0161, 0.1007, 0.3972], ["Nb", 0.9251, 0.9466, 0.8488], ["O", 0.8349, 0.5108, 0.8083], ["O", 0.1404, 0.7135, 0.8087], ["O", 0.1778, 0.0406, 0.4435], ["Nb", 0.3401, 0.3911, 0.4837], ["O", 0.9596, 0.5043, 0.8651], ["O", 0.3678, 0.0245, 0.4776], ["O", 0.4863, 0.7565, 0.9575]]}, "structure_after_r2scan": {"lattice_angstrom": [[11.336, 0.0, 0.0], [0.0, 11.336, 0.0], [0.0, 0.0, 39.186]], "sites_fractional": [["Ga", 0.9748, 0.9915, 0.3628], ["Ga", 0.2818, 0.2714, 0.3583], ["Ga", 0.0324, 0.5215, 0.3577], ["Ga", 0.2063, 0.7414, 0.3631], ["Ga", 0.5084, 0.0002, 0.3623], ["Ga", 0.7144, 0.2237, 0.358], ["Ga", 0.4848, 0.4717, 0.3607], ["Ga", 0.7851, 0.7759, 0.3644], ["As", 0.1363, 0.3773, 0.3233], ["As", 0.3721, 0.1136, 0.3253], ["As", 0.1136, 0.8812, 0.3247], ["As", 0.3705, 0.6289, 0.331], ["As", 0.6237, 0.3753, 0.3229], ["As", 0.8679, 0.1263, 0.3254], ["As", 0.631, 0.8705, 0.328], ["As", 0.8764, 0.6259, 0.3266], ["Ga", 0.0004, 0.2515, 0.2899], ["Ga", 0.2453, 0.9959, 0.2888], ["Ga", 0.9971, 0.7499, 0.2891], ["Ga", 0.2563, 0.5073, 0.2891], ["Ga", 0.4961, 0.2448, 0.289], ["Ga", 0.7475, 0.998, 0.2893], ["Ga", 0.4994, 0.7473, 0.2918], ["Ga", 0.7532, 0.5028, 0.2893], ["As", 0.125, 0.125, 0.2531], ["As", 0.375, 0.375, 0.2531], ["As", 0.125, 0.625, 0.2531], ["As", 0.375, 0.875, 0.2531], ["As", 0.625, 0.125, 0.2531], ["As", 0.875, 0.375, 0.2531], ["As", 0.625, 0.625, 0.2531], ["As", 0.875, 0.875, 0.2531], ["Ga", 0.0, 0.0, 0.217], ["Ga", 0.25, 0.25, 0.217], ["Ga", 0.0, 0.5, 0.217], ["Ga", 0.25, 0.75, 0.217], ["Ga", 0.5, 0.0, 0.217], ["Ga", 0.75, 0.25, 0.217], ["Ga", 0.5, 0.5, 0.217], ["Ga", 0.75, 0.75, 0.217], ["As", 0.125, 0.375, 0.1808], ["As", 0.375, 0.125, 0.1808], ["As", 0.125, 0.875, 0.1808], ["As", 0.375, 0.625, 0.1808], ["As", 0.625, 0.375, 0.1808], ["As", 0.875, 0.125, 0.1808], ["As", 0.625, 0.875, 0.1808], ["As", 0.875, 0.625, 0.1808], ["Ga", 0.0, 0.25, 0.1446], ["Ga", 0.25, 0.0, 0.1446], ["Ga", 0.0, 0.75, 0.1446], ["Ga", 0.25, 0.5, 0.1446], ["Ga", 0.5, 0.25, 0.1446], ["Ga", 0.75, 0.0, 0.1446], ["Ga", 0.5, 0.75, 0.1446], ["Ga", 0.75, 0.5, 0.1446], ["As", 0.125, 0.125, 0.1085], ["As", 0.375, 0.375, 0.1085], ["As", 0.125, 0.625, 0.1085], ["As", 0.375, 0.875, 0.1085], ["As", 0.625, 0.125, 0.1085], ["As", 0.875, 0.375, 0.1085], ["As", 0.625, 0.625, 0.1085], ["As", 0.875, 0.875, 0.1085], ["Ga", 1.0, 0.9997, 0.0725], ["Ga", 0.2545, 0.2435, 0.0722], ["Ga", 0.0017, 0.4963, 0.073], ["Ga", 0.2514, 0.7503, 0.0733], ["Ga", 0.5017, 0.9994, 0.0704], ["Ga", 0.7499, 0.2494, 0.0718], ["Ga", 0.5061, 0.4961, 0.0727], ["Ga", 0.7478, 0.7519, 0.0715], ["As", 0.129, 0.3707, 0.0379], ["As", 0.3694, 0.1181, 0.0314], ["As", 0.1259, 0.8719, 0.0374], ["As", 0.384, 0.6297, 0.0395], ["As", 0.6236, 0.3694, 0.033], ["As", 0.879, 0.1284, 0.0365], ["As", 0.633, 0.8844, 0.0338], ["As", 0.874, 0.6165, 0.0371], ["Ga", 0.0291, 0.227, 0.0028], ["Ga", 0.2239, 0.9999, 0.9964], ["Ga", 0.9819, 0.761, 0.0055], ["Ga", 0.2578, 0.5027, 0.0077], ["Ga", 0.4663, 0.2756, 0.9988], ["Ga", 0.775, 0.0076, 0.9951], ["Ga", 0.5209, 0.7361, 0.0036], ["Ga", 0.7366, 0.5135, 1.0], ["O", 0.1159, 0.1062, 0.9799], ["Nb", 0.5192, 0.0208, 0.4886], ["O", 0.3268, 0.8044, 0.4574], ["Nb", 0.4584, 0.2196, 0.5562], ["O", 0.7508, 0.2781, 0.4024], ["Nb", 0.215, 0.7268, 0.8595], ["O", 0.3002, 0.2032, 0.5642], ["Nb", 0.7052, 0.5589, 0.7991], ["O", 0.316, 0.9529, 0.8887], ["O", 0.5066, 0.9705, 0.931], ["O", 0.8073, 0.0399, 0.8469], ["Nb", 0.7967, 0.1936, 0.8622], ["O", 0.3516, 0.5479, 0.4757], ["O", 0.5772, 0.1232, 0.4528], ["Nb", 0.4283, 0.7065, 0.4839], ["O", 0.2529, 0.6015, 0.731], ["Nb", 0.4676, 0.2843, 0.642], ["O", 0.7669, 0.5073, 0.9533], ["O", 0.0052, 0.7428, 0.958], ["Nb", 0.6515, 0.5785, 0.7122], ["O", 0.3599, 0.3963, 0.984], ["O", 0.1874, 0.2663, 0.3961], ["O", 0.4616, 0.3423, 0.4485], ["O", 0.9502, 0.431, 0.3906], ["Nb", 0.3127, 0.9371, 0.428], ["O", 0.5239, 0.0849, 0.5353], ["O", 0.5728, 0.7266, 0.898], ["Nb", 0.869, 0.3603, 0.4237], ["Nb", 0.1116, 0.4886, 0.6311], ["O", 0.9109, 0.2764, 0.831], ["O", 0.5251, 0.5116, 0.9295], ["O", 0.5129, 0.1972, 0.6826], ["Nb", 0.4328, 0.5417, 0.6097], ["O", 0.6455, 0.4171, 0.7138], ["O", 0.5258, 0.2071, 0.602], ["O", 0.3705, 0.1286, 0.4154], ["O", 0.1561, 0.1512, 0.905], ["O", 0.2025, 0.485, 0.6694], ["O", 0.9284, 0.1804, 0.8948], ["O", 0.3489, 0.3605, 0.8909], ["Nb", 0.8511, 0.4767, 0.9088], ["O", 0.159, 0.3575, 0.8387], ["Nb", 0.0111, 0.1349, 0.9325], ["O", 0.0318, 0.6366, 0.6321], ["O", 0.6242, 0.6715, 0.8256], ["O", 0.8798, 0.8794, 0.9896], ["O", 0.63, 0.6285, 0.9871], ["O", 0.537, 0.434, 0.6352], ["Nb", 0.4973, 0.2161, 0.4177], ["Nb", 0.2451, 0.3698, 0.5722], ["O", 0.7517, 0.7829, 0.9428], ["O", 0.0963, 0.368, 0.5966], ["O", 0.5879, 0.1391, 0.3784], ["O", 0.4188, 0.3339, 0.3789], ["Nb", 0.4342, 0.0309, 0.853], ["O", 0.438, 0.5514, 0.8549], ["O", 0.034, 0.056, 0.8443], ["O", 0.4979, 0.6241, 0.7112], ["Nb", 0.3445, 0.5461, 0.6941], ["O", 0.4305, 0.2961, 0.7578], ["O", 0.9743, 0.265, 0.4482], ["O", 0.7487, 0.621, 0.6749], ["O", 0.7592, 0.6016, 0.8962], ["O", 0.5184, 0.8927, 0.8538], ["O", 0.0016, 0.501, 0.9353], ["O", 0.251, 0.526, 0.5996], ["Nb", 0.5375, 0.2846, 0.7244], ["O", 0.3513, 0.7608, 0.8324], ["O", 0.452, 0.9279, 0.4014], ["O", 0.3821, 0.6185, 0.6519], ["O", 0.6546, 0.0925, 0.9724], ["Nb", 0.9183, 0.8742, 0.9366], ["O", 0.7847, 0.4819, 0.4464], ["O", 0.6675, 0.2461, 0.8337], ["O", 0.8781, 0.841, 0.8901], ["Nb", 0.1822, 0.5793, 0.7772], ["O", 0.0574, 0.4745, 0.7855], ["O", 0.5675, 0.517, 0.3997], ["O", 0.5436, 0.8638, 0.4849], ["O", 0.9821, 0.6297, 0.7068], ["O", 0.2306, 0.4076, 0.5285], ["Nb", 0.5469, 0.2506, 0.8007], ["O", 0.4221, 0.3215, 0.8255], ["Nb", 0.167, 0.0339, 0.8709], ["Nb", 0.3888, 0.8539, 0.9287], ["Nb", 0.665, 0.5888, 0.4299], ["Nb", 0.1098, 0.1791, 0.4275], ["O", 0.7766, 0.3511, 0.891], ["Nb", 0.1205, 0.6079, 0.9411], ["Nb", 0.3152, 0.428, 0.8464], ["O", 0.1065, 0.8608, 0.8562], ["O", 0.2999, 0.5013, 0.798], ["O", 0.3164, 0.2986, 0.6321], ["O", 0.4177, 0.3993, 0.5759], ["O", 0.0531, 0.9592, 0.9201], ["O", 0.5169, 0.644, 0.5896], ["O", 0.4486, 0.3065, 0.5154], ["O", 0.2061, 0.5651, 0.8591], ["O", 0.7286, 0.7066, 0.4049], ["O", 0.1572, 0.6135, 0.9886], ["Nb", 0.5775, 0.1225, 0.9312], ["O", 0.4828, 0.1344, 0.8851], ["O", 0.3537, 0.734, 0.8944], ["Nb", 0.3991, 0.4201, 0.9332], ["O", 0.2231, 0.3013, 0.4638], ["O", 0.636, 0.2143, 0.7558], ["O", 0.7016, 0.1387, 0.9026], ["O", 0.4887, 0.2597, 0.9498], ["O", 0.7191, 0.6247, 0.753], ["O", 0.4965, 0.0984, 0.8098], ["Nb", 0.657, 0.6581, 0.9355], ["Nb", 0.4937, 0.7093, 0.8559], ["O", 0.1237, 0.6219, 0.3807], ["O", 0.4145, 0.4017, 0.6953], ["O", 0.6132, 0.4317, 0.7924], ["O", 0.9672, 0.4441, 0.6578], ["O", 0.581, 0.6387, 0.4672], ["O", 0.2249, 0.8566, 0.3968], ["O", 0.2831, 0.9039, 0.9611], ["O", 0.3993, 0.7172, 0.5264], ["O", 0.2758, 0.0808, 0.838], ["O", 0.8951, 0.8268, 0.8132], ["O", 0.2683, 0.5239, 0.9353], ["O", 0.1391, 0.7163, 0.9063], ["O", 0.9748, 0.2668, 0.9599], ["O", 0.8807, 0.8843, 0.3817], ["Nb", 0.9188, 0.597, 0.6684], ["O", 0.8709, 0.0348, 0.9487], ["Nb", 0.0006, 0.4107, 0.8298], ["O", 0.0185, 0.0997, 0.3962], ["Nb", 0.9294, 0.9119, 0.8479], ["O", 0.8463, 0.5089, 0.8137], ["O", 0.154, 0.6994, 0.8059], ["O", 0.18, 0.0401, 0.4424], ["Nb", 0.3425, 0.3837, 0.4816], ["O", 0.9682, 0.4847, 0.8705], ["O", 0.3704, 0.0238, 0.4768], ["O", 0.4824, 0.7516, 0.9575]]}, "definitions": "The barrier for holes is the channel's valence edge less the insulator's, and that for electrons is the insulator's conduction edge less the channel's. By our own rule, the glass's valence edge passes over one filled level for every 20 anions, which in oxides usually puts it 0.2 to 0.7 eV under the highest, and with nitrogen can put it further. Its conduction edge passes over up to as many empty levels that are spread over fewer than ten atoms.", "run_times": ["r²SCAN and HSE06 on the channel's crystal in our DFT code (8 atoms): 46 s on 16 vCPUs (Intel Xeon).", "melt, quench and vibrations of the glass with PET-MAD, 6 runs (98 atoms): 1,696 to 1,790 s each on 4 vCPUs (Intel Xeon).", "r²SCAN relaxation of the glass in our DFT code, 6 runs (98 atoms): 217 to 749 s each on 16 vCPUs (AMD EPYC, Intel Xeon).", "levels of the glass in our DFT code, once with HSE06 and twice with dielectric-dependent PBE0, 6 runs (98 atoms): 242 to 459 s each on 16 vCPUs (AMD EPYC).", "melt and quench of the insulator on the channel with PET-MAD, 10 runs (226 atoms): 1,109 to 1,940 s each on 16 vCPUs (AMD EPYC).", "r²SCAN relaxation of the stack in our DFT code, 10 runs (226 atoms): 314 to 863 s each on 16 vCPUs (AMD EPYC, Intel Xeon)."]}